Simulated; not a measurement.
{"series": "The ions of IrOₙI2, in the gas", "what_changes": "the number of O ligands, n", "about": "These values are gathered from the members' own records, and the series may have further members that aren't given here. A pair of members is compared in the methods that have both. The methods disagree on it if two put it in opposite orders, each by more than any stated margin, and it's otherwise too close to tell if one is within that margin. Signs are counted likewise. A percentage is null where the mean size is within the margin. Agreement between methods doesn't show that they're right.", "quantities": [{"quantity": "the vertical ionisation energy, in eV", "methods_and_checks": ["Single points in PySCF, in a triple-zeta basis with diffuse functions (quadruple zeta for CCSD(T)), on ωB97X-D3(BJ) structures, with a shared spin–orbit shift and, unless the value is vertical, zero-point energy. A member may never have been made. The check that follows covers only the members that are marked as within it. On 24 measured vertical ionisation energies of transition metals' compounds (d⁰ and d¹⁰ halides and oxides, metallocenes and two carbonyls), ωB97M-V is off by a mean of 0.22 eV (2.3%), which passes the limit of 5% that was set beforehand, as do its trends."], "members": [{"member": "IrI2", "ωB97M-V": 9.23, "PBE0-D3(BJ)": 8.85, "r²SCAN-D4": 8.79, "B2GP-PLYP-D3(BJ)": 8.83, "CCSD(T)": 9.03}, {"member": "IrOI2", "ωB97M-V": 9.12, "PBE0-D3(BJ)": 8.82, "r²SCAN-D4": 8.57, "B2GP-PLYP-D3(BJ)": 8.66, "CCSD(T)": 8.84}, {"member": "IrO2I2", "note": "ωB97M-V is 0.68 eV from CCSD(T) for this value, so the main value is unsure. CCSD(T) is unsure, since its triples move it by 0.63 eV for this value. Its own record has more doubts.", "ωB97M-V": 9.27, "PBE0-D3(BJ)": 9.02, "r²SCAN-D4": 8.7, "B2GP-PLYP-D3(BJ)": 8.08, "CCSD(T)": 8.6}], "agreement": {"margin": 0.05, "all methods": {"on_each_member's_sign": {"agree": 3, "disagree": 0}, "on_each_pair's_order": {"agree": 0, "disagree": 2, "too_close_to_tell": 1}}, "PBE0-D3(BJ) against ωB97M-V": {"on_each_member's_sign": {"agree": 3, "disagree": 0}, "on_each_pair's_order": {"agree": 1, "disagree": 0, "too_close_to_tell": 2}, "mean_difference": -0.31, "mean_absolute_difference_as_percent_of_the_mean_size": 3.4, "mean_absolute_difference_in_changes_between_members_as_percent_of_their_mean_size": 86.7}, "r²SCAN-D4 against ωB97M-V": {"on_each_member's_sign": {"agree": 3, "disagree": 0}, "on_each_pair's_order": {"agree": 2, "disagree": 0, "too_close_to_tell": 1}, "mean_difference": -0.52, "mean_absolute_difference_as_percent_of_the_mean_size": 5.6, "mean_absolute_difference_in_changes_between_members_as_percent_of_their_mean_size": 86.7}, "B2GP-PLYP-D3(BJ) against ωB97M-V": {"on_each_member's_sign": {"agree": 3, "disagree": 0}, "on_each_pair's_order": {"agree": 1, "disagree": 1, "too_close_to_tell": 1}, "mean_difference": -0.683, "mean_absolute_difference_as_percent_of_the_mean_size": 7.4, "mean_absolute_difference_in_changes_between_members_as_percent_of_their_mean_size": 526.7}, "CCSD(T) against ωB97M-V": {"on_each_member's_sign": {"agree": 3, "disagree": 0}, "on_each_pair's_order": {"agree": 1, "disagree": 1, "too_close_to_tell": 1}, "mean_difference": -0.383, "mean_absolute_difference_as_percent_of_the_mean_size": 4.2, "mean_absolute_difference_in_changes_between_members_as_percent_of_their_mean_size": 313.3}}}, {"quantity": "the adiabatic ionisation energy, in eV", "methods_and_checks": ["Single points in PySCF, in a triple-zeta basis with diffuse functions (quadruple zeta for CCSD(T)), on ωB97X-D3(BJ) structures, with a shared spin–orbit shift and, unless the value is vertical, zero-point energy. A member may never have been made. Each ion has the lowest form that any start reached. Other isomers weren't searched for, and may lie lower. The check that follows covers only the members that are marked as within it. On 23 measured adiabatic ionisation energies of transition metals' compounds (small oxides, carbonyls, Cp compounds and three monofluorides), ωB97M-V is off by a mean of 0.22 eV (2.9%), which passes the limit of 5% that was set beforehand, as do its trends."], "members": [{"member": "IrI2", "note": "The methods disagree on the spin of IrI2⁺: the quintet is lower in PBE0-D3(BJ) and r²SCAN-D4, by up to 0.10 eV. The relaxed IrI2⁺ is taken as the triplet in every method.", "ωB97M-V": 9.14, "PBE0-D3(BJ)": 8.96, "r²SCAN-D4": 8.92, "B2GP-PLYP-D3(BJ)": 8.77, "CCSD(T)": 8.94}, {"member": "IrOI2", "note": "ωB97M-V is 0.42 eV from CCSD(T) for this value, so the main value is unsure. The triplet of IrOI2⁺ lies too close to its singlet to be sure of its spin.", "ωB97M-V": 9.07, "PBE0-D3(BJ)": 8.79, "r²SCAN-D4": 8.57, "B2GP-PLYP-D3(BJ)": 8.48, "CCSD(T)": 8.65}, {"member": "IrO2I2", "note": "IrO2I2⁺ has 1 stretched or broken Ir–I bond (4.00 Å) and 1 new I–I contact at a bonding distance (2.63 Å). So this value isn't comparable with an intact ion's. In r²SCAN-D4 the adiabatic ionisation energy is above the vertical one, by up to 0.10 eV in electronic energy, which a method's own lowest structures and states couldn't give. These are single points on ωB97X-D3(BJ)'s, so at least one of the two values is poor there. In the reference determinant of B2GP-PLYP-D3(BJ), IrO2I2 is a mixture of spins (⟨S²⟩ is 1.01, against 0.75 for a pure doublet), which makes B2GP-PLYP-D3(BJ) less sure.", "ωB97M-V": 8.71, "PBE0-D3(BJ)": 8.81, "r²SCAN-D4": 8.93, "B2GP-PLYP-D3(BJ)": 8.31, "CCSD(T)": 8.47}], "agreement": {"margin": 0.05, "all methods": {"on_each_member's_sign": {"agree": 3, "disagree": 0}, "on_each_pair's_order": {"agree": 1, "disagree": 1, "too_close_to_tell": 1}}, "PBE0-D3(BJ) against ωB97M-V": {"on_each_member's_sign": {"agree": 3, "disagree": 0}, "on_each_pair's_order": {"agree": 2, "disagree": 0, "too_close_to_tell": 1}, "mean_difference": -0.12, "mean_absolute_difference_as_percent_of_the_mean_size": 2.1, "mean_absolute_difference_in_changes_between_members_as_percent_of_their_mean_size": 88.4}, "r²SCAN-D4 against ωB97M-V": {"on_each_member's_sign": {"agree": 3, "disagree": 0}, "on_each_pair's_order": {"agree": 1, "disagree": 1, "too_close_to_tell": 1}, "mean_difference": -0.167, "mean_absolute_difference_as_percent_of_the_mean_size": 3.5, "mean_absolute_difference_in_changes_between_members_as_percent_of_their_mean_size": 167.4}, "B2GP-PLYP-D3(BJ) against ωB97M-V": {"on_each_member's_sign": {"agree": 3, "disagree": 0}, "on_each_pair's_order": {"agree": 3, "disagree": 0}, "mean_difference": -0.453, "mean_absolute_difference_as_percent_of_the_mean_size": 5.1, "mean_absolute_difference_in_changes_between_members_as_percent_of_their_mean_size": 51.2}, "CCSD(T) against ωB97M-V": {"on_each_member's_sign": {"agree": 3, "disagree": 0}, "on_each_pair's_order": {"agree": 3, "disagree": 0}, "mean_difference": -0.287, "mean_absolute_difference_as_percent_of_the_mean_size": 3.2, "mean_absolute_difference_in_changes_between_members_as_percent_of_their_mean_size": 51.2}}}, {"quantity": "the adiabatic electron affinity, in eV", "methods_and_checks": ["Single points in PySCF, in a triple-zeta basis with diffuse functions (quadruple zeta for CCSD(T)), on ωB97X-D3(BJ) structures, with a shared spin–orbit shift and, unless the value is vertical, zero-point energy. A member may never have been made. Each ion has the lowest form that any start reached. Other isomers weren't searched for, and may lie lower. The check that follows covers only the members that are marked as within it. On 36 measured adiabatic electron affinities of transition metals' compounds (mostly oxides and carbonyls, with only two halides), ωB97M-V is off by a mean of 0.20 eV (9.8%), which passes the limit of 12% that was set beforehand, as do its trends."], "members": [{"member": "IrI2", "ωB97M-V": 3.38, "PBE0-D3(BJ)": 3.16, "r²SCAN-D4": 3.05, "B2GP-PLYP-D3(BJ)": 3.26, "CCSD(T)": 3.26}, {"member": "IrOI2", "ωB97M-V": 3.03, "PBE0-D3(BJ)": 2.83, "r²SCAN-D4": 2.71, "B2GP-PLYP-D3(BJ)": 2.7, "CCSD(T)": 2.83}, {"member": "IrO2I2", "note": "In the reference determinant of B2GP-PLYP-D3(BJ), IrO2I2 is a mixture of spins (⟨S²⟩ is 1.01, against 0.75 for a pure doublet), which makes B2GP-PLYP-D3(BJ) less sure.", "ωB97M-V": 4.06, "PBE0-D3(BJ)": 3.86, "r²SCAN-D4": 3.74, "B2GP-PLYP-D3(BJ)": 4.47, "CCSD(T)": 4.36}], "agreement": {"margin": 0.05, "all methods": {"on_each_member's_sign": {"agree": 3, "disagree": 0}, "on_each_pair's_order": {"agree": 3, "disagree": 0}}, "PBE0-D3(BJ) against ωB97M-V": {"on_each_member's_sign": {"agree": 3, "disagree": 0}, "on_each_pair's_order": {"agree": 3, "disagree": 0}, "mean_difference": -0.207, "mean_absolute_difference_as_percent_of_the_mean_size": 5.9, "mean_absolute_difference_in_changes_between_members_as_percent_of_their_mean_size": 1.9}, "r²SCAN-D4 against ωB97M-V": {"on_each_member's_sign": {"agree": 3, "disagree": 0}, "on_each_pair's_order": {"agree": 3, "disagree": 0}, "mean_difference": -0.323, "mean_absolute_difference_as_percent_of_the_mean_size": 9.3, "mean_absolute_difference_in_changes_between_members_as_percent_of_their_mean_size": 1.0}, "B2GP-PLYP-D3(BJ) against ωB97M-V": {"on_each_member's_sign": {"agree": 3, "disagree": 0}, "on_each_pair's_order": {"agree": 3, "disagree": 0}, "mean_difference": -0.0133, "mean_absolute_difference_as_percent_of_the_mean_size": 8.2, "mean_absolute_difference_in_changes_between_members_as_percent_of_their_mean_size": 71.8}, "CCSD(T) against ωB97M-V": {"on_each_member's_sign": {"agree": 3, "disagree": 0}, "on_each_pair's_order": {"agree": 3, "disagree": 0}, "mean_difference": -0.00667, "mean_absolute_difference_as_percent_of_the_mean_size": 5.9, "mean_absolute_difference_in_changes_between_members_as_percent_of_their_mean_size": 48.5}}}, {"quantity": "the peak of the total cross section for ionisation by electrons, in Å²", "methods_and_checks": ["The binary-encounter-Bethe (BEB) model, on PySCF's Hartree–Fock orbitals with its threshold moved to DFT's ionisation energy, or on G₀W₀'s levels from ωB97X-D3(BJ). Both have core potentials beyond Ne. On 1 measured peak cross section of a transition metal's compound, BEB on Hartree–Fock's levels is off by 0.30 Å² (2.0%), but that is too few to judge."], "members": [{"member": "IrI2", "BEB on Hartree–Fock's levels": 14.9, "BEB on G₀W₀'s levels": 17.3}, {"member": "IrOI2", "BEB on Hartree–Fock's levels": 15.2, "BEB on G₀W₀'s levels": 17.8}, {"member": "IrO2I2", "note": "In the reference determinant of B2GP-PLYP-D3(BJ), IrO2I2 is a mixture of spins (⟨S²⟩ is 1.01, against 0.75 for a pure doublet), which makes B2GP-PLYP-D3(BJ) less sure.", "BEB on Hartree–Fock's levels": 16.1, "BEB on G₀W₀'s levels": 18.4}], "agreement": {"BEB on G₀W₀'s levels against BEB on Hartree–Fock's levels": {"on_each_member's_sign": {"agree": 3, "disagree": 0}, "on_each_pair's_order": {"agree": 3, "disagree": 0}, "mean_difference": 2.43, "mean_absolute_difference_as_percent_of_the_mean_size": 15.8, "mean_absolute_difference_in_changes_between_members_as_percent_of_their_mean_size": 25.0}}}, {"quantity": "the mean static electronic polarisability, in Å³", "methods_and_checks": ["ωB97M-V without its VV10 term, in PySCF, with all electrons in x2c-TZVPPall and diffuse functions. The polarisability is the electronic part alone, from the dipole in small static fields. The check that follows covers only the members that are marked as within it. On 16 measured polarisabilities (of hydrides, halides, three metallocenes and OsO4), ωB97M-V is off by a mean of 0.31 Å³ (3.6%), which passes the limit of 6% that was set beforehand, as do its trends."], "members": [{"member": "IrI2", "ωB97M-V": 18.3}, {"member": "IrOI2", "ωB97M-V": 17.1}, {"member": "IrO2I2", "note": "In the reference determinant of B2GP-PLYP-D3(BJ), IrO2I2 is a mixture of spins (⟨S²⟩ is 1.01, against 0.75 for a pure doublet), which makes B2GP-PLYP-D3(BJ) less sure.", "ωB97M-V": 17.0}]}]}